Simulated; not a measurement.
{"formula": "LaAg3", "space_group": "Pmmn", "property": "relaxed structure and formation energy", "method": {"name": "r²SCAN", "program": "dft", "known_error": "On alloys and other crystals with few anions or none in our tests, it missed measured formation enthalpies by 0.05 eV per atom and volumes by 1.5% on average. Its competing phases and elements may have used any of our builds. Put on one zero, their energies agreed within 0.13 meV per atom in nine of ten, but about one magnetic run in fifty ended in another state."}, "notes": ["A learned potential took the relaxation's first steps, and DFT finished it. No distortion of lower symmetry was looked for, except any that an order of spins or orbitals brings, so the crystal may be unstable against one.", "The hull is built from a list of measured and predicted phases of these elements, in the same method. Most of those were relaxed by a learned potential and then loosely by DFT, which in a few left the potential's cell as it was.", "In our tests the cohesive energies of 22 transition metals missed by 0.4 eV per atom on average, and a compound carries its elements' errors in proportion.", "The states at the Fermi level are averaged over about 0.1 eV.", "A label such as Ag1 counts that element's sites, in the structure's order.", "The formation energy is relative to double hcp La and fcc Ag."], "structure": {"origin_choice": 2, "cell": {"a": 4.902, "b": 6.541, "c": 5.698}, "sites": [["La", "2a", 0.25, 0.25, 0.1443], ["Ag", "2b", 0.25, 0.75, 0.2488], ["Ag", "4e", 0.25, 0.0223, 0.6464]], "relaxed_in": "r²SCAN", "before_relaxation": {"source": "a calculated one from the Alexandria database", "space_group": "Pmmn", "origin_choice": 2, "cell": {"a": 5.058, "b": 6.539, "c": 5.579}, "sites": [["La", "2a", 0.25, 0.25, 0.1537], ["Ag", "2b", 0.25, 0.75, 0.2269], ["Ag", "4e", 0.25, 0.0116, 0.6561]]}}, "values": {"formation_energy_eV_per_atom": -0.208, "energy_above_hull_meV_per_atom": 58, "cohesive_energy_eV_per_atom": 3.34, "band_gap_eV": 0.0, "states_at_fermi_level_per_eV_per_atom": 0.45, "unenhanced_sommerfeld_coefficient_mJ_per_K2_per_mol_of_atoms": 1.06, "density_g_per_cm3": 8.41, "volume_Å3_per_atom": 22.84, "magnetic_order": "none", "dimensions_of_bonding": 3, "is_polar": false, "nearest_neighbours_Å": {"Ag–Ag": 2.88, "La–Ag": 3.2}, "neighbours": {"La": "12 Ag at 3.20 to 3.32 Å [distorted anticuboctahedron]", "Ag1": "6 Ag (2 at 2.88 and 4 at 2.93 Å) and 4 La at 3.32 Å", "Ag2": "7 Ag (6 at 2.88 to 2.98 and 1 at 3.56 Å) and 4 La (1 at 3.20, 1 at 3.23 and 2 at 3.26 Å)"}, "lowest_mixture_of_other_formulas": [{"formula": "La14Ag51", "space_group": "P-6", "share_of_atoms": 0.707, "formation_energy_eV_per_atom": -0.253, "structure_is_from": "the Materials Project"}, {"formula": "LaAg2", "space_group": "Imma", "share_of_atoms": 0.293, "formation_energy_eV_per_atom": -0.3, "structure_is_from": "the Materials Project"}], "energy_above_that_mixture_meV_per_atom": 58}, "notes_on_the_results": {"notes": ["Another structure of this formula, one from OQMD in space group Cmcm, lies 52 meV per atom below the crystal. That structure has a formation energy of −0.260 eV per atom and 22.6 Å³ per atom, and is listed with 8 atoms in its primitive cell. On its own mesh of k-points, that structure's gap is zero in r²SCAN.", "No lower state came from starting with parallel or opposed spins."]}, "run_times": {"relaxation_and_ground_state": ["The learned potential PET-MAD, first guess at the structure, which DFT may not use (8 atoms): 14 s on 4 vCPUs (AMD EPYC).", "r²SCAN single point, 10 runs (8 atoms): from 7 s (180 k-points, light settings) to 42 s (480 k-points) on 4 vCPUs, summing to 3.0 min.", "r²SCAN single point, 4 runs (16 atoms, spin-polarised, light settings): from 9 s to 31 s (both of those: 96 k-points) on 16 vCPUs, summing to 91 s.", "r²SCAN relaxation, 2 runs (8 atoms): 14 s (480 k-points, 4 steps) and 17 s (240 k-points, 6 steps) on 16 vCPUs (Intel Xeon).", "r²SCAN single point with band energies (8 atoms, 240 k-points, bands at 220 k-points): 9 s on 16 vCPUs (Intel Xeon).", "Together these used 48 vCPU-minutes."]}}